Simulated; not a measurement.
{"fragment": "RhF6", "formula": "RhF6", "covered_by": "Zn*, 16 in the cell, or 15.9 a nm²", "face": "Rh(111)", "about": "Part of a network of reactions for the thermal atomic layer deposition of Rh on itself. The slab was cut from the crystal at rev-vdW-DF2's lattice (a = 3.811 Å), and is 6.6 Å thick, with its lowest 50% of atoms held. In rev-vdW-DF2's tests of this slab with Cl, CO and an adatom, a finer k-mesh than the energies' moved an energy of adsorption by up to 0.01 eV (0.6%), a wider cell (where the site was the same) by 0.04 eV (2.1%), and more held layers by 0.06 eV (3.0%), where the percentages are of those energies' mean size. The clean slab has no moment in rev-vdW-DF2, but r²SCAN+rVV10 has a magnetic state that is 3 meV an atom lower, which isn't used.", "method": "Plane-wave PAW DFT in our DFT code. rev-vdW-DF2 made the structures and vibrations, from starts that learned potentials proposed, and r²SCAN+rVV10, optB88-vdW and RPBE are single points on those structures. optB88-vdW is close kin to rev-vdW-DF2, so their agreement shows little. RPBE has no dispersion, so it binds large fragments too weakly, to the slab and to each other. A star marks what is adsorbed. Energies are electronic, with no zero-point energy unless they say so. PET-MAD ran with D3 dispersion. The slab is Rh64, with its lowest 32 atoms held, in a cell of 1.01 nm² by 25 Å, with a dipole correction. Its k-mesh is 2×2 shifted for structures and 3×3 shifted for energies, which are extrapolated from a Gaussian smearing of 0.2 eV. Each energy had a search for lower electronic states. rev-vdW-DF2's also tested for a magnet, and the other methods have spin only where it found one. In a bond or a structure the slab's atoms are marked (s) and the layer's (l), and z is from the slab's highest atom under the layer alone. Atoms count as bonded within 1.22 times the sum of their covalent radii plus 0.1 Å, and hollows of different stacking aren't told apart. Wavenumbers are with the slab held still, so by the reduced mass the stretch of a bond to one of its atoms is too low, by up to about half where that atom is much the lighter. The layer is held still too, so the stretch of a heavy atom's bond to one of its light atoms can be several times too low. The layer serves as the surface. Its atoms stay near their places in the lowest arrangement found in which all touch the slab, and none of the slab's moves by over about 1.8 Å. Each energy is taken against that layer alone. Whatever the equation names is added to the whole layer. Whether such a layer would form, or last at a process's temperature, isn't tested here.", "the_layer_alone_in_rev-vdW-DF2": {"copies_by_their_bonds": {"Zn to 3 Rh": 16}, "contacts_of_bonding_length_between_copies": {"Zn–Zn": 48}}, "known_errors": ["Against 9 binding energies of H, O and small molecules on Ru, Rh and Ir, derived from measurements, the mean absolute error was 0.33 eV (29% of the mean size) in rev-vdW-DF2, 0.49 (43%) in r²SCAN+rVV10, 0.33 (29%) in optB88-vdW and 0.29 (25%) in RPBE. In rev-vdW-DF2, all of them were too strong. RPBE's error is mostly that of NH₃ and two alkanes, which it binds too weakly or not at all. In rev-vdW-DF2, 7 differences between them of over 0.2 eV (0.61 on average) were 25% off, and 100% had the right sign. So rev-vdW-DF2 missed our pass mark (0.2 eV and 25%, with differences under 50% off and 85% right in sign). Trends between faces are barely tested. No measured case had a halogen, a precursor or a large ligand, or was on Mo or a compound.", "In all 26 whole reactions that were checked against tabulated enthalpies (of metal halides, carbonyls and RuO₄), all four methods put the way from the gaseous precursor to the film too far uphill, by a mean 1.6 to 1.9 eV a molecule (47% to 57% of the mean size). Their spread doesn't show this error, and how it's shared among the steps is unknown.", "That check is of clean faces. Among spectators only two values were checked, water's binding among O on Ru and CO's barrier to burning among O on Rh (with 0.44 of a layer, against the measured 0.5), and the mean absolute error was 0.18 eV (20% of the mean size) in rev-vdW-DF2, 0.33 (37%) in r²SCAN+rVV10, 0.18 (21%) in optB88-vdW and 0.27 (30%) in RPBE. These are too few for a pass.", "A lower arrangement may exist. A fragment that is no step's reactant has seldom had such a start.", "Of 161 random states and tops on covered faces, a search twice as long from another seed found one lower by over 0.1 eV for 29 (18%), by 1.12 eV at most, and only a higher one for 25. It found one for 1 of the 2 that had none.", "In 14 random cases with no spin in the narrower cells, VASP's r²SCAN+rVV10 gave the saddles' heights over their two ends within 0.008 eV of this program's on average (1.0% of their mean size), and 0.04 eV at worst."], "search": "The learned potential PET-MAD relaxed 112 starts, and then 96 changes to the lowest. The starts brought the free molecule down onto the layer, and as that could bond its centre to the surface, 72 more were docked. Another learned potential relaxed the lowest again, with more starts. DFT relaxed 6 of the proposed structures. The given state is from one that was taken from the path of a step.", "reaction": "RhF6(g) → RhF6*", "its_energy_eV": {"covered": {"rev-vdW-DF2": -5.23, "r²SCAN+rVV10": -6.19, "optB88-vdW": -5.51, "RPBE": -3.88, "range": "2.31 eV, 44% of their mean size (0.96 eV without RPBE)", "signs": "agree"}, "clean": {"rev-vdW-DF2": -4.08, "r²SCAN+rVV10": -4.72, "optB88-vdW": -4.31, "RPBE": -3.06}}, "rise_from_the_clean_face_eV": {"rev-vdW-DF2": -1.15, "r²SCAN+rVV10": -1.47, "optB88-vdW": -1.2, "RPBE": -0.82, "range": "0.65 eV, 56% of their mean size (0.32 eV without RPBE)", "signs": "agree"}, "in_rev-vdW-DF2": {"bonded": "Rh to 1 Zn; F to 2 Zn (×3)", "bonded_on_the_clean_face": "F to 1 Rh (×3)", "bonds_to_the_slab_Å": {"Rh1–Zn(l)": [2.57], "F2–Zn(l)": [2.1, 2.1], "F3–Zn(l)": [2.11, 2.11], "F5–Zn(l)": [2.1, 2.1]}, "own_bonds_Å": {"Rh1–F2": 2.2, "Rh1–F3": 2.2, "Rh1–F4": 1.88, "Rh1–F5": 2.2, "Rh1–F6": 1.88, "Rh1–F7": 1.88}, "bader_charge_e": -2.15, "bader_charges_e": {"Rh1": 1.49, "F2": -0.7, "F3": -0.7, "F4": -0.52, "F5": -0.7, "F6": -0.51, "F7": -0.52}, "work_function_eV": {"the_layer_alone": 4.66, "with_it": 6.74}, "wavenumbers_cm-1": "45 45 105 107 111 112 197 198 209 219 220 232 256 276 277 320 322 340 601 605 605", "structure_Å": "Rh1 0.00 0.00 4.57; F2 1.73 0.99 3.62; F3 0.00 -1.99 3.62; F4 1.44 -0.83 5.45; F5 -1.73 0.99 3.62; F6 -1.43 -0.83 5.46; F7 0.00 1.66 5.45; Zn(l) 0.00 -0.01 1.99; Zn(l) 2.79 -0.05 2.14; Zn(l) 1.36 2.43 2.14; Zn(l) -1.44 -2.41 2.14; Zn(l) 1.43 -2.41 2.14; Zn(l) -2.80 -0.05 2.13; Zn(l) -1.36 2.43 2.14"}, "notes": ["RhF6* is bound differently on the clean face (F to 1 Rh (×3)), so the two faces' values are of unlike states."], "doubts": ["Some of these results are doubtful; see the notes after them."], "notes_on_the_results": {"doubts": ["On PET-MAD 17 of 112 starts of RhF6* broke up, so it may split as it lands. Its state is only the lowest that stayed whole.", "RhF6* on the clean face has a moment, but r²SCAN+rVV10 would make the whole slab a magnet. So that method ran without spin, and its energy includes rev-vdW-DF2's change with spin, of -0.07 eV."]}, "run_times": ["a search for a fragment's layers with the learned potential PET-MAD (84 atoms): 1,088 s on 16 vCPUs (AMD EPYC).", "anneals by molecular dynamics, and relaxations with a learned potential, and not DFT (80 atoms): 96 s on one shared H100.", "relaxations with a learned potential, and not DFT, 2 runs (80 to 87 atoms): 1 to 16 s each on one shared H100.", "rev-vdW-DF2 relaxation of a slab in our DFT code, 8 runs (80 to 87 atoms): 43 to 686 s each on 16 vCPUs (AMD EPYC, Intel Xeon).", "rev-vdW-DF2 single point on a slab in our DFT code, with a search for lower electronic states, 5 runs (80 to 87 atoms): 45 to 1,047 s each on 16 vCPUs (AMD EPYC, Intel Xeon).", "a search for a fragment's poses with the learned potential PET-MAD (87 atoms): 916 s on 16 vCPUs (AMD EPYC).", "r²SCAN+rVV10 single point on a slab in our DFT code, with a search for lower electronic states, 2 runs (80 to 87 atoms): 224 to 297 s each on 16 vCPUs (AMD EPYC, Intel Xeon).", "optB88-vdW single point on a slab in our DFT code, with a search for lower electronic states, 2 runs (80 to 87 atoms): 72 to 128 s each on 16 vCPUs (AMD EPYC, Intel Xeon).", "RPBE single point on a slab in our DFT code, with a search for lower electronic states, 2 runs (80 to 87 atoms): 35 to 68 s each on 16 vCPUs (AMD EPYC, Intel Xeon).", "rev-vdW-DF2 force constants of an adsorbate by finite differences in our DFT code, 2 runs (87 atoms): 302 to 534 s each on 16 vCPUs (AMD EPYC, Intel Xeon)."]}